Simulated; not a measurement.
{"formula": "KTmTe2", "space_group": "R-3m", "property": "refractive index and optical absorption", "method": {"name": "r²SCAN+rVV10 by independent particles, moved to HSE06's gap, without excitons, local fields, phonons or spin–orbit coupling", "program": "our DFT code", "known_error": "We have no test with 4f electrons held in the core, and in our tests on 54 other crystals with direct gaps over 1.2 eV, it missed the refractive index measured below the gap by 3% on average."}, "notes": ["The 4f electrons of Tm are held in the core, so every transition from or to them is missing, and the real crystal can absorb light below these onsets.", "The onsets share the error of HSE06's gap. In our tests on six semiconductors with 4f electrons in the core, HSE06's gap was narrower than the measured one, mostly an edge of absorption, by 0.35 eV on average and by up to 0.6.", "The remaining notes are on the crystal's structure and ground state.", "Tm is calculated as trivalent, with its 4f electrons held in the core, so their moment and levels are left out. Its PAW file is pslibrary's, regenerated with an added f projector that was set by agreement with VASP.", "Tm's empty 4f level may really lie below the conduction band, and narrow the gap.", "The gap in r²SCAN+rVV10 is typically 20 to 30% too narrow, by our tests.", "With spin–orbit coupling a gap in r²SCAN+rVV10 is usually too narrow, so it needn't be nearer the real one than the gap without.", "The ground state's values with spin–orbit coupling are our DFT code's without it, plus the changes that VASP finds in r²SCAN, since our DFT code can't add it with our PAW files that hold 4f electrons in the core."], "caution": "Some of these results are doubtful; see the notes after them.", "structure": {"cell": {"a": 4.41, "c": 24.25}, "sites": [["K", "3a", 0, 0, 0], ["Tm", "3b", 0, 0, 0.5], ["Te", "6c", 0, 0, 0.2362]], "relaxed_in": "r²SCAN+rVV10", "starting_structure": "a calculated one from the Alexandria database"}, "values": {"refractive_index_at_long_wavelengths": 2.47, "electronic_permittivity": 6.11, "refractive_index_at_589_nm": 2.72, "refractive_index_at_589_nm_by_polarisation": {"across c": 2.81, "along c": 2.54}, "birefringence_at_long_wavelengths": 0.162, "birefringence_at_589_nm": 0.272, "abbe_number": null, "onset_of_direct_absorption_at_1_per_μm_eV": 3.12, "onset_above_band_gap_eV": 1.14, "onset_of_direct_absorption_at_10_per_μm_eV": 3.14, "direct_absorption_at_589_nm_per_μm": 0, "efficiency_of_an_ideal_solar_cell_0.5_μm_thick_by_direct_absorption_percent": 1.9}, "ground_state": {"method": "r²SCAN+rVV10", "program": "our DFT code", "energy_above_hull_meV_per_atom": 0, "magnetic_order_without_4f_moments": "none"}, "notes_on_the_results": {"notes": ["Every transition is moved up by 0.44 eV, which makes the least direct gap 3.12 eV, as in HSE06. The band gap in HSE06 is 1.98 eV, and without phonons nothing is absorbed between the two.", "The transition across r²SCAN+rVV10's least direct gap, at Γ, is allowed: its Kane energy 2|p|²/m is 3.73 eV, as a mean over polarisations (5.5 across c and 0.19 along c). Several states lie at each end, and the Kane energy is summed over those at one end.", "The polarisations' onsets lie close together: their spread, from where one reaches 1 per μm to where all do, is 0.01 eV.", "Up to 10 eV, the mean ε₂, smoothed by 0.1 eV, has peaks of 12 at 3.4 eV, 9.3 at 5.6 eV, 9.4 at 6.6 eV and 4.0 at 8.4 eV.", "The mean index rises by 0.2676 from 656 to 486 nm, for an Abbe number of 6.4, which doesn't count, since with phonons the crystal would absorb some of that light across its indirect gap.", "Sunlight (AM1.5G) offers 15.1 mA/cm² above the band gap of 1.98 eV, of which a film 500 nm thick on a mirror, with no reflection at its front, absorbs 1.3 by direct transitions. With only the radiative loss of a perfect absorber with that gap, a film's efficiency would be 1.9%. With so indirect a gap a real film also absorbs with a phonon's help, as silicon does, and could be far more efficient.", "Spin–orbit coupling, which is left out, narrows the least direct gap by an estimated 0.41 eV, and may move the onsets by as much. A solar cell's efficiency could be far from this one.", "The remaining notes are on the crystal's structure and ground state.", "The ground state's band edges weren't searched for again with spin–orbit coupling, so its gap with that may be too wide."]}, "run_times": {"this_property": ["Our DFT code, HSE06 single point with band energies (4 atoms, 75 k-points, bands at 3 k-points): 35 s on 16 vCPUs (Intel Xeon).", "Our DFT code, r²SCAN+rVV10 single point with independent-particle optics (4 atoms, 196 k-points, 56 bands, k·p interpolation between the k-points): 29 s on 4 vCPUs (Intel Xeon).", "Our DFT code, r²SCAN+rVV10 single point with independent-particle optics (4 atoms, 196 k-points, 1 k-point for the optics, 16 empty bands): 17 s on 4 vCPUs (Intel Xeon).", "Together these used 12 vCPU-minutes."]}}